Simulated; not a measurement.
{"formula": "KNpO2(CO3)", "space_group": "P6_3/mmc", "property": "electric field gradients and quadrupole couplings", "method": {"name": "r²SCAN+U (U = 1 eV on Np)", "program": "dft", "known_error": "In our tests on 74 crystals, none a known magnet or with a U, 83 quadrupole couplings lay typically 10% from the measured ones, but small ones can be far off, and in four salts with nearly degenerate d orbitals Fe's Mössbauer splittings were mostly 1.6 to 3 times too large."}, "notes": ["The gradients are for atoms at rest. Vzz is the tensor's principal value of largest size. A coupling is the size of eQVzz/h, for the isotope's tabulated quadrupole moment Q (Stone, IAEA, INDC(NDS)-0833, 2021). A site's number counts its element's sites in the structure's order.", "Spin–orbit coupling is left out, which can move the gradients at and beside Np. In our tests it moved some heavy elements' by next to nothing, and Bi's in Bi₂Se₃ by over half.", "The gradients are those of the magnetic state, whose order, uneven filling of the orbitals or slight distortion can give a site a gradient or an asymmetry that the structure's symmetry forbids. Where it makes a site's atoms differ, the largest is given. An NQR line leaves out the hyperfine field of that order, which would split it.", "The remaining notes are on the crystal's structure and ground state.", "The ground state's moments on neptunium are the spins alone, without the orbital moments that spin–orbit coupling brings. The real moments on neptunium, and their order, may be quite different, or they may vanish.", "r²SCAN+U can choose the wrong magnetic order, or give one to a crystal that really has none."], "caution": "The crystal's structure or ground state is in some doubt; see the notes after the results.", "structure": {"cell": {"a": 5.117, "c": 10.021}, "sites": [["K", "2a", 0, 0, 0], ["Np", "2c", "1/3", "2/3", 0.25], ["C", "2d", "1/3", "2/3", 0.75], ["O", "4f", "1/3", "2/3", 0.0689], ["O", "6h", 0.8115, 0.623, 0.25]], "relaxed_in": "r²SCAN+U (U = 1 eV on Np)", "starting_structure": "a calculated one, made by putting other elements into a structure from the Materials Project or the Crystallography Open Database and relaxing it with the learned potential PET-OMat"}, "values": {"sites": {"K": {"Vzz_1e21_V_per_m2": 0.68, "asymmetry": 0.41, "Vzz_axis": "at 34° to its shortest bond (to O)", "isotope": "39K", "quadrupole_coupling_size_MHz": 0.999, "highest_NQR_line_MHz": 0.513}, "Np": {"Vzz_1e21_V_per_m2": null}, "C": {"Vzz_1e21_V_per_m2": 2.87, "asymmetry": 0.01}, "O1": {"Vzz_1e21_V_per_m2": 1.92, "asymmetry": 0.01, "isotope": "17O", "quadrupole_coupling_size_MHz": 1.19, "highest_NQR_line_MHz": 0.357}, "O2": {"Vzz_1e21_V_per_m2": 10.4, "asymmetry": 0.46, "isotope": "17O", "quadrupole_coupling_size_MHz": 6.47, "highest_NQR_line_MHz": 1.87}}}, "ground_state": {"method": "r²SCAN+U", "program": "dft", "energy_above_hull_meV_per_atom": 0, "magnetic_order": "antiferromagnetic", "kind_of_order_is_decided_in_this_method": false}, "notes_on_the_results": {"notes": ["In 10²¹ V/m², Vzz comes out as +63.8 (asymmetry 0.04) at Np. That isn't given as a value, since the f shell may be partly filled, and this calculation can't be relied on for which of its orbitals are filled.", "The remaining notes are on the crystal's structure and ground state.", "The magnetic order is undecided, since the lowest states are too close to rank with confidence.", "An order of the f orbitals strains the crystal by up to 0.3% and shifts atoms by up to 0.02 Å, which is averaged out in the structure that is given.", "The electrons with a U may settle in several states, and this is the lowest that a search found in this cell."]}, "run_times": {"this_property": ["r²SCAN+U single point with electric field gradients (16 atoms, 180 k-points, spin-polarised): 62 s on 16 vCPUs (Intel Xeon)."]}}